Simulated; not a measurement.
{"formula": "Zr2RuPdBi2", "space_group": "I-42d", "property": "orbital make-up of the electronic states", "method": {"name": "r²SCAN, with Löwdin's projections of the states", "program": "our DFT code", "known_error": "In our tests on 61 crystals, our DFT code and VASP agreed within 0.05 eV on a centre and 1 point on a share nine times in ten, but another choice of orbitals often changes a share by 10 to 60% of itself, and typically moves a centre by 0.1 eV, or by 0.3 for an early metal's d and 0.7 for a metal's p."}, "notes": ["Our DFT code projects the states on free atoms' orbitals, made orthogonal by Löwdin's method, and our own script averages over energy, so counts and shares are approximate.", "A shell's centre is the mean energy of the middle 80% of its filled states, over all its element's atoms, and its marks are the means around their 10% and 90% points. Its count includes its share of the bonds, so a formally empty shell has one too.", "Energies are from the valence-band top, and states are counted down to −12 eV, or −17 for Zr 4d, Bi 6s and Bi 6p. A shell may have gaps between its marks, so its centre is a mean and needn't be a level. Weight in a distant band can pull a mark far out, and the centre too.", "The shares of the highest filled and the lowest empty state are means over any states that are degenerate with them. Those within 0.3 eV can differ, since a flatter band nearby can outweigh that state.", "The rest of the states lies in shells that aren't named, such as most elements' outer s, or in no orbital, as between the atoms. Most metals' empty p shells aren't projected on, so their neighbours' counts and shares take in part of that weight.", "These states are calculated without spin–orbit coupling, which would split Bi 6p."], "caution": "The crystal's structure or ground state is in some doubt; see the notes after the results.", "structure": {"cell": {"a": 6.45, "c": 12.856}, "sites": [["Zr", "8d", 0.2405, 0.25, 0.125], ["Ru", "4a", 0, 0, 0], ["Pd", "4b", 0, 0, 0.5], ["Bi", "8d", 0.7521, 0.25, 0.125]], "relaxed_in": "r²SCAN", "starting_structure": "a calculated one from the Open Quantum Materials Database"}, "values": {"filled_shells": {"Zr 4d": {"electrons_per_atom": 2.9, "centre_eV": -1.94, "lower_mark_eV": -5.3, "upper_mark_eV": -0.4}, "Ru 4d": {"electrons_per_atom": 7.6, "centre_eV": -1.85, "lower_mark_eV": -3.6, "upper_mark_eV": -0.6}, "Pd 4d": {"electrons_per_atom": 9.2, "centre_eV": -3.86, "lower_mark_eV": -4.8, "upper_mark_eV": -2.5}, "Bi 6s": {"electrons_per_atom": 1.6, "centre_eV": -11.41, "lower_mark_eV": -11.8, "upper_mark_eV": -8.4}, "Bi 6p": {"electrons_per_atom": 3.6, "centre_eV": -3.16, "lower_mark_eV": -5.0, "upper_mark_eV": -0.8}}, "shares_within_0.3_eV_of_the_valence_band_top_percent": {"Zr 4d": 50, "Ru 4d": 27, "Bi 6p": 15, "Pd 4d": 1, "the rest": 6}, "shares_within_0.3_eV_of_the_conduction_band_bottom_percent": {"Zr 4d": 60, "Ru 4d": 12, "Bi 6p": 12, "Pd 4d": 10, "Bi 6s": 1, "the rest": 4}, "shares_of_the_highest_filled_state_percent": {"Zr 4d": 86, "Bi 6p": 8, "the rest": 6}, "shares_of_the_lowest_empty_state_percent": {"Zr 4d": 59, "Pd 4d": 13, "Ru 4d": 12, "Bi 6p": 11, "Bi 6s": 1, "the rest": 4}}, "ground_state": {"method": "r²SCAN", "program": "our DFT code", "energy_above_hull_meV_per_atom": 0, "magnetic_order": "none"}, "notes_on_the_results": {"notes": ["The remaining notes are on the crystal's structure and ground state.", "Spin–orbit coupling narrows the gap in r²SCAN little, if at all. In our tests on such compounds of Pb, Bi or Po, that gap was typically 20 to 30% narrower than HSE06's, which may itself be too wide."]}, "run_times": {"this_property": ["Our DFT code, r²SCAN single point with density of states (12 atoms, 5×5×5 k-mesh, 10×10×10 k-mesh for the density of states): 40 s on 16 vCPUs (AMD EPYC)."]}}